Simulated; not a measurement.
{"property": "capture of carriers at a defect's level", "host": "wurtzite AlN", "formula": "AlN", "space_group": "P6_3mc", "defect": "Ge on a site of Al next to a vacancy of Al", "symbol": "Ge_Al–v_Al", "level": "(+2/+1)", "series": ["Capture at the levels of Ge_Al–v_Al in wurtzite AlN", "Capture at the (+2/+1) level of Ge_Al in wurtzite AlN, alone and with a neighbouring defect", "Capture at the (+2/+1) level of v_Al in wurtzite AlN, alone and with a neighbouring defect"], "method": "Every value is calculated by DFT, and not measured, in our plane-wave PAW DFT code. Each is under its method's name: the screened hybrid HSE06; DD-r²SCAN, which is r²SCAN with a share of 1/ε∞ = 0.236 of unscreened exact exchange; the middle-range hybrid HISS; or plain r²SCAN, whose gap is too narrow. The cell has 160 sites, on r²SCAN's lattice, with one mean-value k-point and smooth cutoffs centred on 480 eV (HSE06 and HISS) and 510 eV (DD-r²SCAN and r²SCAN). Each charge's start came from a search of many sites, shapes and spins in r²SCAN and HSE06, on an earlier build. HSE06 relaxed those starts. To find two states that a downhill path joins, one charge's structure is then given the other charge and relaxed. Each method relaxed both states at those spins, and followed each along the line through the minima, with closed shells kept unpolarised. Lower electronic states were searched for at both minima's structures, and not at the other points. The points take a looser SCF tolerance than the default, which moved a test's energy by under 0.2 meV. Where the carrier leaves its orbital on the defect, the difference of the two curves is extended as a straight line. Levels have Kumagai and Oba's correction (Phys. Rev. B 89, 195205), and count from that method's own band edges. The ions beyond the cell are added, as a second vibration that a point charge displaces, to the relaxation energies, Huang–Rhys factors, light, barriers and cross-sections. Cross-sections follow Alkauskas, Yan and Van de Walle (Phys. Rev. B 90, 075202), on each method's anharmonic curves. All take HSE06's electron–phonon coupling with the bands within 26 meV of the edge, uncorrected for the cell's charge, and a point charge's Sommerfeld factor at HSE06's harmonic mean mass. That analysis is by our own code. There is no spin–orbit coupling, dispersion term, vibrational entropy or narrowing of the gap by vibrations.", "lab_check": {"result": "This kind missed most of the marks that were set before it was compared with measurements. Only its levels passed. The figures are HSE06's, mostly for Si, Ge and GaN, and no gate oxide or silicon nitride was checked.", "levels": "Passed in HSE06 and DD-r²SCAN, and missed in the other two. 55 of 57 were found, and missed by 0.13 eV on average (10% of the gap), and by up to 0.67. DD-r²SCAN's missed by 0.13, HISS's by 0.18 and r²SCAN's by 0.28. Differences within a host missed by 0.14 eV, which is 90% of their mean size, though those over 0.2 eV had the right sign in 93% of pairs. The only three in oxides (Ga₂O₃ and ZnO) were all about 0.4 eV too shallow (34 to 71% of their depth). HSE06's gaps of GaN and AlN are 8% too narrow, and the other hybrids' 5 to 16% too wide. Oxides' gaps may be further off.", "relaxation_energies": "Missed. 20 were too large by 0.17 eV on average (53% of the measured mean), as an offset and not a factor, and the other hybrids' were larger still. In GaN about 0.07 eV of that comes from how the measured ones are defined. Changes within a host were good to 28%, and those over 0.1 eV had the right sign in 96% of pairs. Ten phonon energies were 37% too low, largely as they leave out the ions beyond the cell.", "light": "Missed. All 16 energies were too low, by 0.45 eV on average (17%; DD-r²SCAN's missed by 12% and HISS's by 11%) and by up to 1.3 in ZnO, though changes over 0.2 eV within a host all had the right sign. Ten widths in GaN were within 11% on average, but their order was unreliable.", "cross_sections": "Missed badly. 30 of 44 got a value. The 16 that release under three times their relaxation energy were off by a median factor of 10, and by up to 10⁵. The other 14 were off by a median factor of about 6,000, and by up to 10¹⁰ or more, nearly all too low, as were all 7 at attractive centres.", "barriers": "Missed. The cross-sections' own had a value for only 11, which missed by 0.02 eV on average, or as much as their size. Of the 16 classical barriers on the curves, 8 were under 0.1 eV, and the rest were 0.12 to 2.3 eV. So a high barrier or a small cross-section here doesn't show that the real capture is slow."}, "known_error": "A random sample, of 69 levels of 25 defects, was repeated in HSE06 in a cell about twice as large, at one k-point. In gaps over 2 eV the levels moved by 0.3% of the gap on average, the relaxation energies by 1.5% of their mean and the barriers by 5% of theirs. In narrower gaps those were 1.3%, 7% and 27%, the last mostly in a few cases. Cross-sections typically moved under twofold, but at worst by over 10⁵ (in Ge). By the later, fuller set of those repeats, about one in nine distances between the minima, and one in seven Huang–Rhys factors, moved by 10% or more. Searching 26 crossings in all coordinates changed their barriers by about 20% of their mean, and lowered 5 by over 0.1 eV. In a small cell, VASP's HSE06 repeated 172 sums of the two relaxation energies to 0.3% of their mean in the wider gaps, and to 0.5% in the narrower. In one more it ended in another electronic state, and was 55% higher. A barrier that rests on an extended curve is rough. Searching 61 defects again, with three times the random moves, found a lower state at 7 of their 183 stable charges (4%).", "definitions": "Q is the mass-weighted distance along the straight line from the higher charge's minimum (x = 0) to the lower's (x = 1). A charge's relaxation energy is its energy at the other's structure above its own minimum. Its phonon energy is from the cell's curvature along Q about that minimum, and its Huang–Rhys factor counts the phonons in its relaxation. A barrier on the curves is the least classical energy at which the two states meet, with the carrier at its band's edge. Tunnelling or a crossing off the line can make a real activation energy far lower, and a repulsive centre's field adds to it. Marcus's is (released − λ)²/4λ, for the mean relaxation energy λ, where the two are within twofold. A capture is inverted if it releases more than the final charge's relaxation energy. Light's energies are vertical ones, between the level and that band's edge. They're given where they lie in the gap and both charges keep the carrier on the defect, and don't show that it glows. A width is at half height, for a Gaussian. It takes one vibration along the line for all those in the cell, and so is narrower than they would give wherever soft and stiff ones both take part. A cross-section is for direct capture by many phonons alone, into one final structure, and is the coefficient over √(3kT/m), with the density-of-states mass. It leaves out capture through excited or hydrogen-like states, other vibrations, Auger capture and light, so a real one can be far larger. The carrier is taken to be in its band, though many oxides trap holes by themselves. A host's atom between the sites, with an empty site beside it, has sometimes just swung aside by about 1 Å, with its bonds whole. A small v is a vacancy.", "notes_with_values_in_HSE06_unless_they_name_another_method": ["Some of these results are doubtful; see the notes after them."], "band_gap_eV": {"HSE06": 5.59, "DD-r²SCAN": 6.65, "HISS": 6.62, "r²SCAN": 4.91}, "level_above_valence_band_eV": {"HSE06": 0.24, "DD-r²SCAN": 0.8, "HISS": 0.76, "r²SCAN": -0.34}, "distance_between_the_minima_u½Å": {"HSE06": 1.48, "DD-r²SCAN": 1.53, "HISS": 1.55, "r²SCAN": 1.22}, "longest_move_of_an_atom_Å": {"HSE06": 0.15, "DD-r²SCAN": 0.14, "HISS": 0.13, "r²SCAN": 0.13}, "part_of_each_relaxation_energy_from_ions_beyond_the_cell_eV": 0.2, "states": [{"charge": 2, "net_spin_μB": 2, "structure_in_HSE06": "One Ge lies on a 4-fold site of Al, with 4 N at 1.85 to 1.88 Å. A 4-fold site of Al is empty, 3.13 Å from the Ge.", "relaxation_energy_eV": {"HSE06": 0.7, "DD-r²SCAN": 0.8, "HISS": 0.87, "r²SCAN": 0.49}, "phonon_energy_meV": {"HSE06": 44, "DD-r²SCAN": 46, "HISS": 48, "r²SCAN": 43}, "Huang_Rhys_factor": {"HSE06": 13.0, "DD-r²SCAN": 15.0, "HISS": 16.0, "r²SCAN": 8.6}}, {"charge": 1, "net_spin_μB": 3, "structure_in_HSE06": "One Ge lies on a 4-fold site of Al, with 4 N at 1.81 to 1.89 Å. A 4-fold site of Al is empty, 3.01 Å from the Ge.", "relaxation_energy_eV": {"HISS": 0.83, "r²SCAN": 0.48}, "phonon_energy_meV": {"HSE06": 43, "DD-r²SCAN": 47, "HISS": 49, "r²SCAN": 41}, "Huang_Rhys_factor": {"HSE06": 11.0, "DD-r²SCAN": 13.0, "HISS": 15.0, "r²SCAN": 8.5}}], "electron_capture": {"reaction": "Ge_Al–v_Al(+2) + e⁻ → Ge_Al–v_Al(+1)", "centre": "attractive", "energy_released_eV": {"HSE06": 5.36, "DD-r²SCAN": 5.85, "HISS": 5.85, "r²SCAN": 5.24}, "barrier_rests_on_an_extended_curve_in": "HSE06, DD-r²SCAN, HISS and r²SCAN", "barrier_on_the_curves_eV": {"HSE06": "over 2.5", "DD-r²SCAN": "over 2.5", "HISS": "over 2.5", "r²SCAN": "over 2.5"}, "Marcus's_barrier_eV": {"HSE06": "over 2.5", "DD-r²SCAN": "over 2.5", "HISS": "over 2.5", "r²SCAN": "over 2.5"}, "emitted_light_eV": {"HSE06": 4.75, "DD-r²SCAN": 5.12, "HISS": 5.02, "r²SCAN": 4.77}, "its_width_at_0_K_eV": {"HISS": 0.5, "r²SCAN": 0.42}, "doubts_on_the_cross_section": "In HSE06 the capture releases over three times its relaxation energy, where one vibration gives far too little, and other routes usually take over. The coupling was taken at a minimum beyond the stretch over which the curves follow one orbital, so it may be another orbital's. An attractive centre often captures much faster through its hydrogen-like states.", "direct_multiphonon_cross_section_at_300_K_cm²": {"HSE06": "under 1e-24", "DD-r²SCAN": "under 1e-24", "HISS": "under 1e-24", "r²SCAN": "under 1e-24"}, "in_HSE06": {"coupling_eV_per_u½Å": 0.02, "coupling_taken_at": "Ge_Al–v_Al(+2)", "Sommerfeld_factor_at_300_K": 22.0}}, "hole_capture": {"reaction": "Ge_Al–v_Al(+1) + h⁺ → Ge_Al–v_Al(+2)", "centre": "repulsive", "energy_released_eV": {"HSE06": 0.24, "DD-r²SCAN": 0.8, "HISS": 0.76, "r²SCAN": -0.34}, "barrier_on_the_curves_eV": {"HSE06": 0.07, "DD-r²SCAN": 0.0, "HISS": 0.0}, "Marcus's_barrier_eV": {"HSE06": 0.07, "DD-r²SCAN": 0.0, "HISS": 0.0, "r²SCAN": 0.35}, "absorbed_light_that_frees_the_carrier_eV": {"HSE06": 0.84, "DD-r²SCAN": 1.52, "HISS": 1.59, "r²SCAN": 0.14}, "doubts_on_the_cross_section": "The coupling was taken at a minimum beyond the stretch over which the curves follow one orbital, so it may be another orbital's.", "direct_multiphonon_cross_section_at_300_K_cm²": {"HSE06": 1.9e-19, "DD-r²SCAN": 3e-18, "HISS": 2.6e-18}, "its_range_among_the_hybrids_in_decades": 1.2, "in_HSE06": {"coupling_eV_per_u½Å": 0.021, "coupling_taken_at": "Ge_Al–v_Al(+2)", "Sommerfeld_factor_at_300_K": 0.0011, "coefficient_at_300_K_cm³_per_s": 1.8e-12, "cross_section_cm²": {"150 K": 1.5e-20, "450 K": 6.7e-19}, "its_activation_energy_near_300_K_eV": 0.09}}, "agreement_between_methods": {"the_level_lies": {"in the gap's lower half": "HSE06, DD-r²SCAN and HISS", "outside the gap": "r²SCAN"}, "the_lower_barrier_on_the_curves_is": {"the hole's": "HSE06, DD-r²SCAN, HISS and r²SCAN"}, "the_electron's_capture_is": {"inverted": "HSE06, DD-r²SCAN, HISS and r²SCAN"}, "the_hole's_capture_is": {"not inverted": "HSE06, DD-r²SCAN, HISS and r²SCAN"}, "range_of_λ_among_the_hybrids_as_percent_of_its_mean": 26}, "atoms_in_HSE06": {"orbital_that_takes_the_carrier": "By Löwdin's projections at x = 0.5 and one k-point, which can make like atoms differ, it has 76% on N4 (mostly p), and 2% on the half of the atoms that is furthest from the defect.", "bonds_and_near_distances_that_change_most_Å_from_+2_to_+1": ["N4–N7 3.490 → 3.364", "N4–N5 3.525 → 3.407", "N6–N4 3.527 → 3.411", "N4–Ge1 1.883 → 1.811", "N4–Al3 1.916 → 1.852", "Al2–N4 1.914 → 1.850", "Al1–N1 1.977 → 1.943", "N3–Ge1 1.856 → 1.889", "N2–Ge1 1.856 → 1.889"], "shortest_distances_between_a_vacancy's_neighbours_Å": ["N–N 3.49 → 3.36 (3.07 in the perfect crystal)", "N–N 3.52 → 3.41 (3.11 in the perfect crystal)", "N–N 3.53 → 3.41 (3.11 in the perfect crystal)", "N–N 3.48 → 3.48 (3.07 in the perfect crystal)", "N–N 3.49 → 3.48 (3.07 in the perfect crystal)", "N–N 3.53 → 3.52 (3.11 in the perfect crystal)"], "columns": "atom | place at x = 0, in Å from the defect's middle | move to x = 1, in Å | moments at x = 0 and 1, in μB | Bader charges likewise", "nearest_atoms": ["Ge1 | 0.78 0.45 -1.27 | -0.01 -0.01 0.12 | -0.03 0.01 | 2.14 2.12", "N1 | -0.76 -0.44 -1.78 | 0.00 0.00 -0.02 | 0.01 0.01 | -2.18 -2.21", "N2 | 0.77 2.23 -1.82 | 0.00 -0.01 0.01 | -0.01 0.00 | -2.19 -2.22", "N3 | 2.31 -0.45 -1.82 | -0.01 0.00 0.01 | -0.01 0.00 | -2.19 -2.22", "N4 | 0.98 0.57 0.59 | -0.12 -0.07 0.06 | -0.71 0.12 | -1.52 -2.02", "N5 | -2.54 0.57 0.60 | 0.00 -0.01 0.00 | 0.73 0.72 | -1.74 -1.76", "N6 | -0.78 -2.49 0.60 | 0.00 0.00 0.00 | 0.74 0.72 | -1.74 -1.76", "N7 | -0.78 -0.45 3.43 | -0.01 0.00 0.00 | 0.72 0.70 | -1.76 -1.78", "Al1 | -0.78 -0.45 -3.76 | 0.01 0.01 0.02 | 0.00 0.00 | 2.48 2.48", "Al2 | 2.39 -0.50 1.31 | -0.07 0.05 -0.03 | -0.02 0.01 | 2.48 2.49", "Al3 | 0.76 2.33 1.32 | 0.01 -0.09 -0.04 | -0.02 0.01 | 2.49 2.49", "N8 | 3.88 0.44 0.68 | 0.01 0.00 0.01 | -0.04 0.01 | -2.45 -2.48", "N9 | 2.33 3.14 0.68 | 0.00 0.01 0.01 | -0.04 0.01 | -2.45 -2.48"]}, "curves_in_HSE06": {"columns": "x | Q in u½Å | the cell's energy in eV above its own minimum, of Ge_Al–v_Al(+2) | of Ge_Al–v_Al(+1). Brackets mark a point that the curve leaves out, as one charge's electrons are changing their state there or before it, and a dash one that wasn't obtained.", "points": ["-2.31 | -3.43 | 2.587 | (3.735)", "-1.68 | -2.49 | 1.392 | (2.412)", "-1.09 | -1.62 | 0.596 | (1.478)", "-0.53 | -0.78 | 0.139 | (0.837)", "0.00 | 0.00 | 0.000 | (0.408)", "0.25 | 0.37 | 0.032 | 0.244", "0.50 | 0.74 | 0.127 | 0.114", "0.75 | 1.11 | 0.284 | 0.030", "1.00 | 1.48 | 0.501 | 0.000", "1.55 | 2.29 | (1.081) | 0.155", "2.07 | 3.07 | – | 0.610", "2.60 | 3.86 | – | 1.405", "3.16 | 4.69 | – | 2.602"]}, "host_crystal": {"primitive_cell_Å": ["3.1071 0.0000 0.0000", "-1.5536 2.6908 0.0000", "0.0000 0.0000 4.9789"], "supercell_matrix": [[-4, 0, 0], [1, -2, 2], [2, 5, 0]], "nearest_image_Å": 12.4, "means_over_directions_in_r²SCAN": {"optical_permittivity": 4.24, "static_permittivity": 8.23, "mean_longitudinal_optical_phonon_meV": 113}, "masses_of_one_band_and_valley_in_HSE06": {"electron": {"density_of_states": 0.3, "harmonic_mean": 0.3}, "hole": {"density_of_states": 1.6, "harmonic_mean": 0.64}}}, "notes_on_the_results": {"notes_with_values_in_HSE06_unless_they_name_another_method": ["Ge_Al–v_Al(+2) has opposed moments, and may be a broken-symmetry stand-in for its true spin state.", "In the search for starts Ge_Al–v_Al(+1) had another spin within 0.1 eV, so its spin is undecided.", "In the search for starts this pair at +2 lay above its separated parts at every Fermi level, so there it isn't bound, and would last only while they can't move.", "One carrier changes the net spin by only 1 μB, so no single capture joins the two charges' lowest states.", "In HSE06, DD-r²SCAN, HISS and r²SCAN Ge_Al–v_Al(+1) changes its electronic state on the way to the conduction band, probably as its remaining hole hops to the carrier's atom. Its curve is extended from before that change.", "In r²SCAN the level lies outside the gap, so one of the two charges would give up its carrier to a band."]}, "run_times": ["HSE06 relaxation and search for lower electronic states in our DFT code, 3 runs (159 atoms): 17 to 26 s each on one H100.", "HSE06 in our DFT code: both charges' relaxations, the points of both curves, and the searches for lower electronic states (159 atoms): 133 s on one H100.", "HSE06 relaxation of the perfect supercell, and band edges in the primitive cell, in our DFT code (160 atoms): 16 s on one H200.", "HSE06 electron–phonon couplings with the band edges in our DFT code (159 atoms): 108 s on one H100.", "DD-r²SCAN in our DFT code: both charges' relaxations, the points of both curves, and the searches for lower electronic states (159 atoms): 220 s on one H100.", "DD-r²SCAN relaxation of the perfect supercell, and band edges in the primitive cell, in our DFT code (160 atoms): 17 s on one H200.", "HISS in our DFT code: both charges' relaxations, the points of both curves, and the searches for lower electronic states (159 atoms): 213 s on one H100.", "HISS relaxation of the perfect supercell, and band edges in the primitive cell, in our DFT code (160 atoms): 34 s on one H200.", "r²SCAN in our DFT code: both charges' relaxations, the points of both curves, and the searches for lower electronic states (159 atoms): 604 s on 32 vCPUs (AMD EPYC 9755).", "r²SCAN relaxation of the perfect supercell, and band edges in the primitive cell, in our DFT code (160 atoms): 12 s on one H200."]}